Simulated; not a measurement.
{"material": "amorphous SiO₂/largely crystalline HfO₂ with an oxide layer of 50% Nd and 50% Sc", "family": "dipole layers between amorphous silica and largely crystalline hafnia", "design": {"dopant": "Sc", "codopant": "Nd", "share": 50}, "added_cations_1e14_per_cm2": {"Nd": 3.63, "Sc": 3.63}, "method": "Learned potentials made this structure. NEP89 quenched the two films, and PET-MAD relaxed them, and then, with every mass set to 25 u, melted the middle of the stack at 5000 K, held it at 3200 K for 4.5 ps, cooled it to 1400 K in 9 ps and then to 100 K, and relaxed it. r²SCAN in our DFT code at 500 eV (PAW, Γ point, dipole correction) then relaxed it for up to 12 steps, towards 0.12 eV/Å. Atoms tagged 0 stayed where the potentials put them, and those tagged 2 moved as one body. The undoped stacks' and crystalline oxides' values were calculated beforehand in our DFT code, with the same PAW files. A threshold shift is the vacuum step of a blank, which is the same stack with a layer of HfO₂, less this stack's. The learned potential is poor for open 4f shells, so it melted La in place of Nd, and only the DFT relaxation tells the two apart. There Nd is trivalent, with its 4f electrons held in the core, so their levels are left out of the gap.", "check_against_measurements": "This method missed its check: for six elements, differences between mean shifts were 0.32 V off, where 0.25 was allowed and predicting no change gives 0.44. That supports a large change's direction, and not its size. The other quantities are unchecked. No measured shift was compared for Nd. Measured with Sc alone, in other stacks: −0.05 V for a whole film of its oxide, with fixed charge taken out (Adachi et al., ECS Transactions 11(4), 157, 2007).", "limits": "There is no silicon channel, gate metal or fixed charge, and the layer was put at the interface by hand. The potentials have no explicit long-range electrostatics. PET-MAD's energies favour large dipoles more than r²SCAN's do, so it probably exaggerates differences between layers. The slab's free faces can set its gap. The melt's height is fixed by an assumed volume for each oxide, which the added thickness mostly repeats.", "note": "This is one small glass. Its step scatters from glass to glass by 0.6 to 1.2 V, depending on the layer, so only the mean of many is a prediction. A state's shares are as our DFT code divides it among the atoms, and another division would give other shares.", "caution": "Some of these results are doubtful; see the notes after them.", "zero_of_the_shifts": "The blank only adds HfO₂ to HfO₂, which should shift nothing, yet its vacuum step lies 0.26 ± 0.05 V from that of the stack with no layer, for an unknown cause. So the zero of these shifts is unsure by about that much, and those from the blank were mostly more negative than the measured ones.", "threshold_shift_of_all_cells_V": {"mean": -0.433, "standard_error": 0.063, "cells": 128, "mean_from_the_stack_with_no_layer": -0.168}, "r2SCAN": {"vacuum_step_hafnia_less_silica_eV": -1.229, "slab_gap_eV": 3.979, "highest_filled_state_shares": {"Si": 0.0, "O": 0.95, "Hf": 0.02, "Nd": 0.03, "Sc": 0.0}, "lowest_empty_state_shares": {"Si": 0.0, "O": 0.46, "Hf": 0.54, "Nd": 0.0, "Sc": 0.0}, "threshold_shift_V": -0.311, "largest_force_left_eV_per_angstrom": 0.105, "dopants": {"Nd": {"effective_coordination_number": 5.28, "oxygen_bond_angstrom": 2.383, "share_of_its_oxygens_on_Si": 0.44, "share_of_its_oxygens_on_Hf": 0.72}, "Sc": {"effective_coordination_number": 5.25, "oxygen_bond_angstrom": 2.091, "share_of_its_oxygens_on_Si": 0.28, "share_of_its_oxygens_on_Hf": 0.67}}, "Si_O_Si_bridges": 42, "oxygens_on_one_Si": 12, "O_O_bonds": 0}, "structure_from_the_learned_potentials": {"cell_angstrom": [10.5, 10.5, 29.0], "elements": "Si O Si O O O O Si Si Si O Si Si O O O O O Si O O O Si Si O O Si O O Si Si O Si O O O O O Si O O Si O O O O O Si Si O O O O Si Si O O O O O O Si Si O O O O Si O Si O O O Hf Hf O Hf Hf O Hf Hf O O O O O O O O O Hf Hf Hf O O O O O O O Hf Hf Hf Hf O O O O Hf O O O Hf O O Hf O O O O O Hf O O O O O Hf O O O O Hf O Hf Hf Hf Hf O O O O O Hf O O O O O Nd O O O Sc Sc Nd O Nd Sc Sc O Nd O O", "tags": "11111001000011011001110101010110000100111000010100101100000111001011101122211121121121111122211112121112121211111212221211212212111211111211122111111111111111111111", "positions_angstrom": [[7.178, 6.939, 9.784], [0.436, 0.672, 12.296], [1.071, 4.064, 10.317], [3.002, 1.522, 11.925], [7.14, 0.281, 9.653], [4.228, 0.771, 5.955], [3.615, 0.023, 8.31], [10.264, 6.753, 10.06], [8.544, 1.323, 6.071], [1.654, 8.799, 6.575], [7.317, 7.693, 6.052], [6.32, 3.353, 6.107], [7.484, 3.743, 15.394], [6.979, 3.189, 10.174], [10.498, 6.438, 8.496], [6.509, 6.073, 11.016], [0.104, 5.284, 10.775], [3.289, 8.769, 6.406], [4.272, 9.977, 6.924], [6.299, 8.32, 9.767], [0.457, 2.813, 11.13], [6.992, 7.81, 14.266], [1.027, 1.058, 5.786], [5.761, 3.102, 9.133], [3.034, 5.487, 7.972], [4.608, 2.124, 9.766], [7.544, 6.204, 6.695], [8.699, 7.126, 10.258], [8.376, 9.32, 7.935], [4.49, 1.474, 11.24], [5.076, 6.434, 11.762], [3.107, 3.1, 7.081], [0.102, 6.146, 6.916], [7.594, 2.522, 5.522], [7.888, 10.376, 5.655], [8.711, 2.115, 12.173], [9.104, 5.886, 6.388], [1.35, 9.315, 8.117], [1.93, 0.304, 11.677], [9.613, 0.593, 10.001], [0.644, 7.817, 10.821], [2.081, 4.222, 7.616], [1.308, 1.248, 7.392], [0.946, 4.78, 6.609], [2.177, 1.953, 5.008], [7.078, 7.727, 17.438], [8.712, 1.345, 7.715], [6.378, 9.718, 10.589], [7.343, 9.203, 6.655], [6.665, 4.953, 6.114], [6.458, 3.618, 14.177], [1.139, 9.95, 5.528], [4.998, 10.429, 11.071], [3.672, 5.31, 9.518], [8.544, 0.18, 8.839], [5.803, 9.532, 7.047], [6.145, 2.661, 7.585], [0.892, 7.412, 6.267], [7.179, 6.339, 8.274], [5.13, 7.893, 12.523], [1.109, 3.629, 8.776], [9.92, 1.523, 11.303], [2.012, 0.276, 8.503], [4.918, 3.121, 5.27], [2.126, 4.573, 13.755], [10.025, 1.533, 5.426], [1.767, 0.448, 10.066], [6.33, 8.835, 13.214], [5.038, 4.558, 9.154], [3.613, 2.255, 5.781], [4.012, 6.57, 10.497], [7.205, 9.386, 11.955], [2.199, 9.57, 22.143], [9.205, 7.898, 23.273], [0.466, 5.462, 21.665], [9.069, 1.213, 19.142], [9.188, 2.539, 21.061], [6.935, 9.221, 15.98], [9.214, 4.472, 22.17], [4.105, 4.357, 18.182], [2.014, 5.737, 15.579], [7.456, 6.653, 23.401], [7.588, 6.167, 19.667], [7.458, 3.554, 20.6], [5.703, 1.506, 22.848], [2.193, 4.192, 18.391], [9.457, 6.516, 17.668], [5.765, 1.558, 19.24], [4.975, 8.527, 16.104], [4.132, 2.505, 17.675], [3.946, 0.17, 22.68], [7.447, 0.17, 22.692], [5.702, 7.906, 23.267], [0.417, 8.747, 20.125], [2.107, 1.593, 19.091], [7.629, 8.773, 19.841], [10.014, 9.148, 17.934], [3.957, 9.092, 23.983], [8.817, 9.12, 15.396], [9.206, 1.502, 22.863], [0.632, 0.063, 18.985], [10.32, 8.196, 16.117], [3.943, 0.591, 18.694], [3.966, 5.465, 21.663], [3.917, 6.506, 19.602], [2.204, 1.506, 22.845], [3.084, 7.116, 14.595], [2.194, 6.999, 21.466], [7.763, 5.323, 17.7], [4.055, 3.702, 20.347], [1.157, 9.135, 15.067], [5.338, 9.474, 18.91], [2.18, 2.531, 20.998], [5.716, 4.479, 22.16], [4.783, 5.292, 12.856], [0.444, 0.168, 22.69], [5.696, 6.998, 21.461], [3.955, 6.651, 23.404], [5.888, 10.056, 14.191], [0.451, 9.088, 23.992], [7.462, 0.411, 17.144], [7.154, 0.118, 19.145], [7.445, 9.091, 23.992], [3.074, 0.397, 16.905], [2.215, 4.476, 22.162], [0.456, 6.647, 23.41], [3.896, 1.133, 20.876], [7.47, 5.462, 21.663], [0.423, 3.538, 20.587], [7.449, 1.08, 20.955], [0.289, 6.578, 14.901], [5.704, 9.571, 22.131], [5.931, 7.496, 19.184], [0.899, 4.03, 16.179], [8.897, 2.041, 17.255], [9.322, 7.712, 19.428], [5.727, 2.543, 21.074], [2.201, 7.902, 23.272], [7.714, 5.351, 15.661], [9.198, 3.868, 18.18], [0.455, 1.018, 20.862], [9.208, 6.995, 21.465], [9.199, 9.566, 22.146], [2.083, 7.56, 19.4], [2.504, 9.478, 19.016], [0.28, 1.364, 17.125], [5.713, 5.66, 17.94], [1.707, 6.782, 17.437], [8.853, 2.836, 15.24], [3.38, 9.818, 14.954], [7.076, 3.326, 16.935], [0.459, 6.175, 19.748], [2.645, 4.469, 10.515], [3.893, 3.591, 13.936], [7.021, 3.203, 12.135], [5.358, 6.448, 15.265], [5.252, 2.351, 12.361], [1.345, 7.592, 12.974], [0.41, 4.964, 18.068], [2.189, 2.313, 16.926], [2.472, 9.545, 12.47], [0.546, 2.924, 14.114], [3.821, 4.688, 16.014], [2.65, 2.175, 14.808]]}, "structure_after_r2SCAN": {"cell_angstrom": [10.5, 10.5, 29.0], "elements": "Si O Si O O O O Si Si Si O Si Si O O O O O Si O O O Si Si O O Si O O Si Si O Si O O O O O Si O O Si O O O O O Si Si O O O O Si Si O O O O O O Si Si O O O O Si O Si O O O Hf Hf O Hf Hf O Hf Hf O O O O O O O O O Hf Hf Hf O O O O O O O Hf Hf Hf Hf O O O O Hf O O O Hf O O Hf O O O O O Hf O O O O O Hf O O O O Hf O Hf Hf Hf Hf O O O O O Hf O O O O O Nd O O O Sc Sc Nd O Nd Sc Sc O Nd O O", "tags": "11111001000011011001110101010110000100111000010100101100000111001011101122211121121121111122211112121112121211111212221211212212111211111211122111111111111111111111", "positions_angstrom": [[7.298, 7.018, 9.716], [0.55, 0.559, 12.285], [0.955, 4.02, 10.284], [3.082, 1.393, 11.916], [7.139, 0.298, 9.637], [4.228, 0.771, 5.955], [3.615, 0.023, 8.31], [10.273, 6.674, 10.071], [8.544, 1.323, 6.071], [1.654, 8.799, 6.575], [7.317, 7.693, 6.052], [6.32, 3.353, 6.107], [8.165, 3.204, 15.185], [7.02, 3.186, 10.088], [10.498, 6.438, 8.496], [6.76, 6.017, 10.868], [-0.19, 5.108, 10.648], [3.289, 8.769, 6.406], [4.272, 9.977, 6.924], [6.304, 8.31, 9.717], [0.563, 2.725, 11.166], [7.554, 7.43, 13.952], [1.027, 1.058, 5.786], [5.755, 3.061, 9.13], [3.034, 5.487, 7.972], [4.651, 2.028, 9.764], [7.544, 6.204, 6.695], [8.8, 7.342, 10.171], [8.376, 9.32, 7.935], [4.573, 1.364, 11.228], [5.43, 6.234, 11.772], [3.107, 3.1, 7.081], [0.102, 6.146, 6.916], [7.594, 2.522, 5.522], [7.888, 10.376, 5.655], [8.752, 2.031, 12.064], [9.104, 5.886, 6.388], [1.35, 9.315, 8.117], [2.029, 0.147, 11.637], [9.665, 0.52, 9.979], [0.845, 7.493, 10.879], [2.081, 4.222, 7.616], [1.308, 1.248, 7.392], [0.946, 4.78, 6.609], [2.177, 1.953, 5.008], [7.925, 7.181, 17.156], [8.712, 1.345, 7.715], [6.452, 9.681, 10.566], [7.343, 9.203, 6.655], [6.665, 4.953, 6.114], [6.928, 3.11, 14.173], [1.139, 9.95, 5.528], [5.07, 10.318, 11.11], [3.629, 5.296, 9.579], [8.544, 0.18, 8.839], [5.803, 9.532, 7.047], [6.145, 2.661, 7.585], [0.892, 7.412, 6.267], [7.179, 6.339, 8.274], [5.468, 7.722, 12.492], [1.134, 3.564, 8.761], [10.003, 1.427, 11.303], [2.012, 0.276, 8.503], [4.918, 3.121, 5.27], [2.897, 4.128, 13.601], [10.025, 1.533, 5.426], [1.786, 0.422, 10.061], [6.79, 8.55, 13.094], [4.945, 4.47, 9.222], [3.613, 2.255, 5.781], [4.134, 6.388, 10.731], [7.43, 9.304, 11.813], [3.056, 9.036, 21.871], [10.062, 7.364, 23.001], [1.323, 4.928, 21.393], [9.9, 0.727, 18.886], [10.046, 2.003, 20.788], [7.641, 8.744, 15.793], [10.072, 3.938, 21.898], [4.915, 3.858, 17.945], [2.744, 5.326, 15.326], [8.313, 6.12, 23.129], [8.425, 5.638, 19.386], [8.313, 3.023, 20.34], [6.561, 0.972, 22.575], [3.01, 3.648, 18.203], [10.287, 5.992, 17.382], [6.622, 1.038, 18.981], [5.705, 7.941, 16.029], [4.948, 2.006, 17.434], [4.804, -0.363, 22.408], [8.305, -0.364, 22.42], [6.56, 7.373, 22.994], [1.257, 8.228, 19.837], [2.934, 1.06, 18.84], [8.461, 8.239, 19.576], [10.766, 8.645, 17.679], [4.815, 8.559, 23.711], [9.476, 8.573, 15.109], [10.063, 0.968, 22.591], [1.471, -0.473, 18.715], [10.965, 7.67, 15.865], [4.79, 0.083, 18.437], [4.823, 4.931, 21.391], [4.763, 5.96, 19.336], [3.062, 0.972, 22.573], [3.827, 6.701, 14.394], [3.052, 6.466, 21.194], [8.584, 4.808, 17.435], [4.912, 3.166, 20.097], [1.832, 8.618, 14.887], [6.204, 8.97, 18.619], [3.034, 2.003, 20.727], [6.573, 3.945, 21.888], [5.559, 4.994, 12.805], [1.302, -0.366, 22.418], [6.554, 6.465, 21.189], [4.813, 6.118, 23.132], [6.443, 9.679, 14.209], [1.308, 8.554, 23.72], [8.299, -0.093, 16.9], [8.014, -0.397, 18.898], [8.302, 8.557, 23.72], [3.864, -0.118, 16.686], [3.072, 3.942, 21.89], [1.313, 6.114, 23.138], [4.744, 0.596, 20.606], [8.328, 4.929, 21.391], [1.276, 3.004, 20.327], [8.302, 0.55, 20.695], [1.02, 6.102, 14.593], [6.562, 9.037, 21.859], [6.76, 6.988, 18.892], [1.659, 3.578, 15.993], [9.711, 1.546, 16.996], [10.153, 7.184, 19.158], [6.588, 2.013, 20.81], [3.059, 7.368, 23.0], [8.424, 4.828, 15.379], [10.014, 3.359, 17.944], [1.294, 0.473, 20.59], [10.066, 6.461, 21.193], [10.056, 9.032, 21.874], [2.926, 7.039, 19.136], [3.356, 8.953, 18.772], [1.081, 0.857, 16.868], [6.53, 5.158, 17.654], [2.515, 6.276, 17.219], [9.563, 2.35, 14.97], [4.07, 9.16, 14.867], [7.872, 2.822, 16.757], [1.293, 5.663, 19.495], [2.454, 4.638, 10.546], [4.601, 3.106, 14.001], [7.172, 3.232, 12.023], [6.151, 5.936, 15.124], [5.449, 2.201, 12.285], [2.03, 7.243, 12.763], [1.23, 4.427, 17.846], [2.955, 1.822, 16.742], [2.643, 9.372, 12.328], [1.334, 2.522, 13.935], [4.556, 4.269, 15.854], [3.349, 1.706, 14.705]]}, "notes_on_the_results": {"known_limit": "Where our DFT code holds a lanthanide's 4f shell in the core, it uses pslibrary's PAW files with an added f projector. That projector was set by agreement with VASP, so a repeat in VASP isn't wholly independent. "}, "run_times": ["melt and quench of 2 cells with the learned potential PET-MAD, 64 runs (164 atoms): 2,202 to 6,378 s each on 4 vCPUs (AMD EPYC, Intel Xeon).", "r²SCAN relaxation in our DFT code, 128 runs (164 atoms): 132 to 704 s each on 16 vCPUs (AMD EPYC, Intel Xeon).", "HSE06 single point in our DFT code, 4 runs (164 atoms): 435 to 778 s each on 16 vCPUs (AMD EPYC)."]}